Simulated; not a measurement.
{"formula": "BaSrRh4Sn2", "space_group": "P-6m2", "property": "orbital make-up of the electronic states", "method": {"name": "r²SCAN, with Löwdin's projections of the states", "program": "our DFT code", "known_error": "In our tests on 61 crystals, our DFT code and VASP agreed within 0.05 eV on a centre and 1 point on a share nine times in ten, but another choice of orbitals often changes a share by 10 to 60% of itself, and typically moves a centre by 0.1 eV, or by 0.3 for an early metal's d and 0.7 for a metal's p."}, "notes": ["Our DFT code projects the states on free atoms' orbitals, made orthogonal by Löwdin's method, and our own script averages over energy, so counts and shares are approximate.", "A shell's centre is the mean energy of the middle 80% of its filled states, over all its element's atoms, and its marks are the means around their 10% and 90% points. Its count includes its share of the bonds, so a formally empty shell has one too.", "Energies are from the Fermi level, and states are counted down to −12 eV, or −17 for Ba 5p, Sn 5s and Sn 5p. A shell may have gaps between its marks, so its centre is a mean and needn't be a level. Weight in a distant band can pull a mark far out, and the centre too.", "Densities of states are of both spins, and are converged to about 5%, except beside narrow peaks and in dips. Those at the Fermi level are averaged over about 0.1 eV, so beside a steep edge they take in its tail.", "The rest of the states lies in shells that aren't named, such as most elements' outer s, or in no orbital, as between the atoms. Most metals' empty p shells aren't projected on, so their neighbours' counts and shares take in part of that weight.", "The empty d shells of Ba and Sr are projected on for the shares, and not for the counts.", "The d shells of Ba and Sr are wide enough to take in part of the neighbours' states, so their weight at the Fermi level can be too high.", "These states are calculated without spin–orbit coupling, which would split Ba 5p and Sn 5p."], "structure": {"cell": {"a": 4.551, "c": 10.875}, "sites": [["Ba", "1a", 0, 0, 0], ["Sr", "1d", "1/3", "2/3", 0.5], ["Rh", "2g", 0, 0, 0.2938], ["Rh", "2h", "1/3", "2/3", 0.2212], ["Sn", "2i", "2/3", "1/3", 0.2587]], "relaxed_in": "r²SCAN", "starting_structure": "a calculated one from the Open Quantum Materials Database"}, "values": {"filled_shells": {"Ba 5p": {"electrons_per_atom": 6.0, "centre_eV": -13.4, "lower_mark_eV": -13.6, "upper_mark_eV": -13.2}, "Rh 4d": {"electrons_per_atom": 8.6, "centre_eV": -1.84, "lower_mark_eV": -3.7, "upper_mark_eV": -0.4}, "Sn 5s": {"electrons_per_atom": 1.4, "centre_eV": -7.89, "lower_mark_eV": -8.6, "upper_mark_eV": -4.2}, "Sn 5p": {"electrons_per_atom": 2.9, "centre_eV": -2.92, "lower_mark_eV": -4.5, "upper_mark_eV": -0.6}}, "states_at_the_fermi_level_per_eV_per_atom": 0.6, "mean_states_per_eV_per_atom_in_ranges_from_the_fermi_level": {"−1.5 to 0 eV": 1.37, "−0.3 to 0 eV": 0.86, "0 to 0.3 eV": 0.44, "0 to 1.5 eV": 0.49}, "shares_at_the_fermi_level_percent": {"Rh 4d": 65, "Sn 5p": 21, "Ba 5d": 3, "Sr 4d": 3, "Sn 5s": 1, "the rest": 7}, "states_at_the_fermi_level_per_eV_per_atom_of_its_element": {"Ba 5d": 0.16, "Sr 4d": 0.13, "Rh 4d": 0.78, "Sn 5s": 0.031, "Sn 5p": 0.49}}, "ground_state": {"method": "r²SCAN", "program": "our DFT code", "energy_above_hull_meV_per_atom": 53, "magnetic_order": "none"}, "notes_on_the_results": {"notes": ["Within 1.5 eV of the Fermi level the density of states, per eV and atom and averaged over about 0.1 eV, is highest (2.58) at −0.45 eV. It stays above half of that from −0.93 to −0.28 eV. Within 1.5 eV of the Fermi level it is lowest (0.38) at +0.30 eV."]}, "run_times": {"this_property": ["Our DFT code, r²SCAN single point with density of states, 2 runs (8 atoms, 324 k-points, 1,734-point k-mesh for the density of states): 75 to 93 s each on 4 vCPUs (AMD EPYC).", "Of these, the runs added for the analysis of the shells (methods run: r²SCAN) used 5.0 vCPU-minutes.", "Of these, the runs added for the analysis of the Fermi level (methods run: r²SCAN) used 6.2 vCPU-minutes.", "A calculation may also rest on runs that weren't added for it."]}}